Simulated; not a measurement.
{"material": "amorphous Zr₀.₆Ta₀.₄O₂.₂ on GaN", "family": "amorphous insulators on GaN and silicon carbide", "design": {"channel": "GaN", "host": "Zr", "guest": "Ta", "share": 0.4, "nitrogen": 0}, "what": "one cell of amorphous Zr₀.₆Ta₀.₄O₂.₂", "formula": "Ta12Zr18O66", "method": "Quenched from the melt with the learned potential PET-MAD, which also gave the vibrations, and relaxed with its cell in r²SCAN (our DFT code). The gap with vibrations is from one snapshot, so its difference from the gap at rest is noisy. A gap is at Γ. It passes over one filled level for every 20 anions, and up to as many empty ones that are spread over fewer than ten atoms. The optical permittivity is from r²SCAN in VASP.", "check_against_measurements": {"summary": "Barriers for holes were compared with 18 photoemission values from three groups, mostly of simple oxides on GaN. A change of insulator within one group's values was 0.63 eV off, against 1.03 eV for predicting no change, but among the metal oxides alone it was hardly better than predicting no change. Barriers for electrons failed the same check (1.6 eV off, no better than no change), and oxynitrides, the interface's own dipole and the other properties are unchecked.", "properties": {"barrier for holes": {"bar": "missed, with an error in a change of 0.63 eV, where 0.5 was allowed and predicting no change gives 1.03", "least_change_taken_as_resolved": "0.65 eV"}}, "failed": {"barrier for electrons": "an error in a change of 1.63 eV, against a bar of 0.50 and 1.60 for predicting no change"}}, "known_limit": "Against 12 measured cases on GaN and SiC, ten of this method's conduction edges were within about 0.8 eV, as often high as low. MgO's was about 3 eV too low, and that of an oxide of Al and Ti 1.5 eV too high. So a change in the barrier for electrons between insulators was no better than predicting none.", "caveats": ["By our own rule, a cell is partly crystallised if its cations' strongest Bragg peak is over half a perfect crystal's. Glassy ones have 0.15 to 0.4 of it, and some lie between.", "The hybrid's gaps of these glasses can miss those of real films by about 2 eV either way. Silica's is 9.9 eV against a measured 8.9 (Afanas'ev and Stesmans, 2000), and MgO's barriers on GaN are 2.3 eV for holes and 0.1 for electrons, against a measured 1.2 and 2.8 (Supardan and colleagues, 2019)."], "quench_ps": 14.1, "partly_crystallised": false, "density_g_cm3": 6.335, "optical_permittivity_zz": 4.527, "gap_ev": {"r2scan": 4.238, "hse06": 5.242, "dielectric_dependent_pbe0": 5.736, "dielectric_dependent_pbe0_with_vibrations": 5.431}, "cations": {"Ta": {"anions_around": 6.333, "median_bond_angstrom": 2.004}, "Zr": {"anions_around": 6.333, "median_bond_angstrom": 2.125}}, "largest_force_left_ev_angstrom": 0.052, "structure_from_learned_potential": {"lattice_angstrom": [[10.825, 0.0, 0.0], [0.0, 10.825, 0.0], [0.0, 0.0, 10.825]], "sites_fractional": [["Ta", 0.9536, 0.4118, 0.8178], ["O", 0.5859, 0.5664, 0.3141], ["O", 0.4037, 0.0196, 0.639], ["O", 0.9812, 0.3773, 0.9812], ["Ta", 0.7008, 0.3673, 0.6707], ["Zr", 0.962, 0.5299, 0.0853], ["Zr", 0.4122, 0.3595, 0.4235], ["Zr", 0.4893, 0.5939, 0.6855], ["O", 0.4537, 0.5959, 0.9062], ["O", 0.3554, 0.6682, 0.1259], ["O", 0.8265, 0.1366, 0.0404], ["Zr", 0.5343, 0.894, 0.6231], ["O", 0.8036, 0.4863, 0.3648], ["O", 0.7323, 0.2497, 0.5359], ["O", 0.8528, 0.0812, 0.4114], ["Zr", 0.6348, 0.1399, 0.3905], ["Zr", 0.6892, 0.4159, 0.2411], ["O", 0.6126, 0.9474, 0.7917], ["Ta", 0.8352, 0.6823, 0.7451], ["O", 0.9072, 0.9264, 0.1765], ["O", 0.6503, 0.696, 0.0259], ["O", 0.2295, 0.6686, 0.8391], ["O", 0.9202, 0.9585, 0.6179], ["O", 0.5475, 0.4206, 0.7652], ["O", 0.3199, 0.6075, 0.6216], ["Ta", 0.1675, 0.8156, 0.4059], ["O", 0.5013, 0.2168, 0.5209], ["O", 0.0063, 0.7579, 0.7272], ["Zr", 0.4433, 0.2223, 0.6956], ["Ta", 0.1663, 0.6673, 0.6758], ["Ta", 0.1607, 0.3273, 0.6349], ["O", 0.7621, 0.3997, 0.8495], ["O", 0.1231, 0.9905, 0.7718], ["O", 0.4638, 0.7764, 0.7572], ["Ta", 0.9687, 0.9274, 0.8045], ["Ta", 0.4178, 0.2768, 0.0379], ["O", 0.6583, 0.9816, 0.5135], ["Zr", 0.1437, 0.5205, 0.3584], ["O", 0.4387, 0.881, 0.9976], ["O", 0.8663, 0.0759, 0.8032], ["Zr", 0.8337, 0.8924, 0.4565], ["O", 0.2746, 0.2596, 0.3602], ["O", 0.0944, 0.3046, 0.7946], ["O", 0.4783, 0.0631, 0.312], ["O", 0.3445, 0.7942, 0.3891], ["O", 0.0365, 0.1508, 0.2245], ["Zr", 0.5145, 0.9991, 0.1465], ["O", 0.5606, 0.1532, 0.0327], ["O", 0.7713, 0.4886, 0.0889], ["O", 0.0014, 0.8672, 0.396], ["O", 0.101, 0.4002, 0.4885], ["O", 0.7647, 0.2412, 0.2637], ["Zr", 0.7013, 0.0917, 0.9014], ["O", 0.1174, 0.6478, 0.0448], ["Zr", 0.4428, 0.6835, 0.2866], ["Ta", 0.5618, 0.8092, 0.9086], ["O", 0.1127, 0.6548, 0.4923], ["O", 0.6676, 0.9317, 0.0163], ["O", 0.3378, 0.3736, 0.61], ["O", 0.8139, 0.8255, 0.8401], ["O", 0.5505, 0.8213, 0.2163], ["O", 0.393, 0.2443, 0.8795], ["O", 0.2969, 0.4218, 0.0295], ["O", 0.3324, 0.52, 0.35], ["O", 0.9141, 0.5827, 0.8734], ["Zr", 0.6391, 0.513, 0.9464], ["O", 0.5541, 0.7135, 0.5445], ["Ta", 0.2914, 0.5911, 0.9896], ["Ta", 0.8675, 0.1068, 0.2023], ["Zr", 0.7401, 0.8131, 0.1643], ["O", 0.801, 0.7457, 0.5802], ["Zr", 0.89, 0.1426, 0.5922], ["O", 0.8821, 0.3045, 0.6913], ["O", 0.082, 0.5061, 0.703], ["O", 0.1295, 0.7003, 0.2701], ["Zr", 0.7122, 0.6063, 0.4663], ["O", 0.0438, 0.4544, 0.2238], ["O", 0.66, 0.649, 0.7943], ["Zr", 0.2121, 0.0248, 0.6143], ["O", 0.5903, 0.4701, 0.5499], ["O", 0.2621, 0.1852, 0.6905], ["O", 0.5463, 0.4013, 0.0683], ["O", 0.206, 0.003, 0.4261], ["O", 0.9003, 0.7058, 0.135], ["O", 0.8003, 0.5221, 0.6425], ["Ta", 0.0522, 0.8122, 0.1266], ["O", 0.3339, 0.1476, 0.1263], ["O", 0.2015, 0.8328, 0.5946], ["Zr", 0.2097, 0.1103, 0.2704], ["O", 0.7559, 0.759, 0.346], ["O", 0.6327, 0.2011, 0.7585], ["O", 0.0311, 0.8816, 0.9686], ["O", 0.6999, 0.0101, 0.2394], ["O", 0.5453, 0.3072, 0.3071], ["O", 0.072, 0.1745, 0.5718], ["O", 0.1688, 0.9197, 0.2049]]}, "structure_after_r2scan": {"lattice_angstrom": [[10.664, 0.014, -0.142], [0.014, 11.091, 0.125], [-0.142, 0.125, 10.794]], "sites_fractional": [["Ta", 0.9557, 0.4278, 0.8037], ["O", 0.5922, 0.5484, 0.306], ["O", 0.3883, 0.9833, 0.6319], ["O", 0.0192, 0.3996, 0.9614], ["Ta", 0.6989, 0.3599, 0.6828], ["Zr", 0.9745, 0.53, 0.0805], ["Zr", 0.4316, 0.3578, 0.4431], ["Zr", 0.4975, 0.5908, 0.6865], ["O", 0.4662, 0.626, 0.8973], ["O", 0.36, 0.6565, 0.1372], ["O", 0.8339, 0.1346, 0.0561], ["Zr", 0.4809, 0.8561, 0.5434], ["O", 0.81, 0.4711, 0.3689], ["O", 0.7327, 0.2387, 0.5411], ["O", 0.8396, 0.0705, 0.4194], ["Zr", 0.6412, 0.1399, 0.3988], ["Zr", 0.6961, 0.4008, 0.2389], ["O", 0.5812, 0.9945, 0.8111], ["Ta", 0.8459, 0.6814, 0.7432], ["O", 0.8973, 0.9181, 0.1985], ["O", 0.6663, 0.7015, 0.0184], ["O", 0.2241, 0.6973, 0.8444], ["O", 0.8868, 0.9602, 0.6269], ["O", 0.5661, 0.4415, 0.7833], ["O", 0.3172, 0.6133, 0.6541], ["Ta", 0.1629, 0.8238, 0.4006], ["O", 0.5018, 0.1925, 0.5329], ["O", 0.0008, 0.7826, 0.7419], ["Zr", 0.468, 0.1332, 0.7111], ["Ta", 0.1585, 0.6858, 0.6788], ["Ta", 0.1822, 0.3147, 0.6035], ["O", 0.7764, 0.3872, 0.8582], ["O", 0.1009, 0.0068, 0.7686], ["O", 0.5023, 0.787, 0.7185], ["Ta", 0.9516, 0.9375, 0.8157], ["Ta", 0.4192, 0.2928, 0.0147], ["O", 0.6252, 0.9577, 0.4921], ["Zr", 0.1508, 0.526, 0.3643], ["O", 0.4564, 0.8676, 0.9842], ["O", 0.855, 0.0845, 0.8102], ["Zr", 0.818, 0.8851, 0.4629], ["O", 0.2728, 0.2577, 0.3997], ["O", 0.1174, 0.3605, 0.7505], ["O", 0.4044, 0.0414, 0.2644], ["O", 0.3545, 0.7942, 0.4056], ["O", 0.0422, 0.1359, 0.2367], ["Zr", 0.5136, 0.9815, 0.1377], ["O", 0.5482, 0.1487, 0.0406], ["O", 0.7883, 0.4783, 0.097], ["O", 0.9976, 0.8632, 0.426], ["O", 0.0885, 0.4152, 0.4942], ["O", 0.7754, 0.2356, 0.2725], ["Zr", 0.6988, 0.1041, 0.923], ["O", 0.1189, 0.6629, 0.0451], ["Zr", 0.4516, 0.6693, 0.2993], ["Ta", 0.5865, 0.8188, 0.8851], ["O", 0.1297, 0.6596, 0.4962], ["O", 0.6837, 0.9319, 0.0176], ["O", 0.3415, 0.3895, 0.6016], ["O", 0.7911, 0.8304, 0.825], ["O", 0.5513, 0.8088, 0.2204], ["O", 0.4017, 0.2305, 0.861], ["O", 0.3122, 0.4449, 0.9833], ["O", 0.3414, 0.5139, 0.3613], ["O", 0.8791, 0.5816, 0.8933], ["Zr", 0.6658, 0.5215, 0.9434], ["O", 0.5445, 0.6774, 0.5101], ["Ta", 0.31, 0.6116, 0.9788], ["Ta", 0.8742, 0.0962, 0.2193], ["Zr", 0.7405, 0.8018, 0.1638], ["O", 0.802, 0.7307, 0.5754], ["Zr", 0.8876, 0.1416, 0.6021], ["O", 0.8871, 0.3033, 0.6947], ["O", 0.0177, 0.5718, 0.7099], ["O", 0.1211, 0.6984, 0.2785], ["Zr", 0.7216, 0.5895, 0.4629], ["O", 0.062, 0.4572, 0.2219], ["O", 0.6667, 0.6524, 0.7899], ["Zr", 0.1973, 0.0254, 0.6118], ["O", 0.5892, 0.4476, 0.5509], ["O", 0.2821, 0.1742, 0.6694], ["O", 0.5601, 0.4015, 0.059], ["O", 0.2058, 0.002, 0.4252], ["O", 0.9028, 0.6995, 0.1399], ["O", 0.7935, 0.5163, 0.6525], ["Ta", 0.0501, 0.8042, 0.1283], ["O", 0.3091, 0.224, 0.1244], ["O", 0.1966, 0.8386, 0.599], ["Zr", 0.2347, 0.1273, 0.2788], ["O", 0.7583, 0.7462, 0.3485], ["O", 0.6379, 0.2143, 0.7678], ["O", 0.0124, 0.8945, 0.9795], ["O", 0.6761, 0.0179, 0.247], ["O", 0.5512, 0.2903, 0.3159], ["O", 0.0679, 0.1699, 0.5631], ["O", 0.1628, 0.9042, 0.2198]]}, "run_times": ["r²SCAN and HSE06 on the channel's crystal in our DFT code (4 atoms): 11 s on 16 vCPUs (Intel Xeon).", "melt, quench and vibrations of the glass with PET-MAD, 6 runs (96 atoms): 2,016 to 2,925 s each on 4 vCPUs (AMD EPYC).", "r²SCAN relaxation of the glass in our DFT code, 6 runs (96 atoms): 234 to 653 s each on 16 vCPUs (AMD EPYC, Intel Xeon).", "levels of the glass in our DFT code, once with HSE06 and twice with dielectric-dependent PBE0, 6 runs (96 atoms): 194 to 673 s each on 16 vCPUs (AMD EPYC, Intel Xeon).", "melt and quench of the insulator on the channel with PET-MAD, 10 runs (273 atoms): 609 to 1,527 s each on 16 vCPUs (AMD EPYC, Intel Xeon).", "r²SCAN relaxation of the stack in our DFT code, 10 runs (363 atoms): 343 to 1,102 s each on 16 vCPUs (AMD EPYC, Intel Xeon)."]}